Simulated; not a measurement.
{"material": "amorphous Er₀.₅Si₀.₅O₁.₂₇N₀.₃₂ on monolayer MoS₂", "family": "amorphous insulators on monolayer channels", "design": {"channel": "MoS2", "host": "Er", "guest": "Si", "share": 0.5, "nitrogen": 0.2}, "what": "one periodic stack of amorphous Er₀.₅Si₀.₅O₁.₂₇N₀.₃₂ and monolayer MoS₂, with two interfaces", "formula": "Er23Mo12H8N15O62S24Si23", "method": "A stack is periodic, with one perfect trigonal prismatic sheet of 12 formula units between the two faces of a film of the insulator. The film was melted and quenched alone by the learned potential PET-MAD, with every mass set to 25 u, and four hydrogens on each face, which extra anions balance (two H₂O in an oxide). Restraints kept it within 21 Å, the anions apart, and each hydrogen on an anion near its face. That potential, with D3's dispersion, laid the sheet on the film and set the stack's height. Then r²SCAN+rVV10 relaxed its atoms for up to about eight steps at Γ, and r²SCAN at one other k-point lined up the sheet and the film's middle by the potentials at their atoms. The insulator's edges are medians over 6 cells of the glass alone, which PET-MAD quenched and r²SCAN relaxed. They are from PBE0 with 1/ε∞ of exact exchange, in one snapshot of PET-MAD's zero-point and 300 K vibrations. The sheet is cut from the 2H crystal, as r²SCAN+rVV10 relaxes that. Its edges are the free sheet's in HSE06, each moved as spin–orbit coupling moves r²SCAN's. The code is our DFT code, but for the crystal, the spin–orbit shifts and the glass's ε∞, which are VASP's.", "check_against_measurements": {"summary": "This method failed its check, against 20 barriers for holes by photoemission on MoS₂ and WS₂ of one or more layers. A change of insulator was 1.31 eV off (root mean square), where 0.5 was allowed and predicting no change gives 1.28. The values were 1.0 eV off, and the worst, one each of TiO₂ and ZnO, 2.5 eV. Three changes of channel on silica were 0.95 eV off, against 0.57. Six conduction edges by internal photoemission were from 0.4 eV too low to 1.4 eV too high. These figures are from before hydrogen was tethered to the anions in the melt. The channel's gap, which the barrier for electrons subtracts, is unchecked, as are the density, the permittivity and the bonds.", "properties": {}}, "known_limit": "Where our DFT code holds a lanthanide's 4f shell in the core, it uses pslibrary's PAW files with an added f projector. That projector was set by agreement with VASP, so a repeat in VASP isn't wholly independent.", "caveats": ["The barriers rest on the dipoles of the film's faces, which the potential and the assumed amount of hydrogen set, and the standard errors leave that out. The potential feels no long-range field, and nothing keeps a film unpolarised. So a stack's barriers are for the film's middle, between faces whose own can differ by 2 eV. An insulator that is grown on a sheet may meet it quite differently, and its screening of the sheet's gap isn't included.", "A stack has a gap if r²SCAN gives it over 0.3 eV at its one k-point. The others are averaged in, and the mean is unsound if they are the majority.", "The learned potential treated Er as Y. DFT has Er with its 4f shell in the core, so the edges leave out any 4f levels.", "By our own rule, a cell is partly crystallised if its cations' strongest Bragg peak is over half a perfect crystal's. Glassy ones have 0.15 to 0.4 of it, and some lie between.", "The hybrid's gaps of these glasses can miss those of real films by about 2 eV either way. Silica's is 9.9 eV against a measured 8.9 (Afanas'ev and Stesmans, 2000).", "The quick quench leaves defects in some films, such as molecules of water, or silicon with under four anions."], "against_photoemission": "This very pair wasn't compared. In the check's SiO₂ on monolayer MoS₂, the insulator's conduction edge over the channel's valence edge is 1.41 eV above one group's measured value. In the check's SiO₂ on multilayer MoS₂, the insulator's conduction edge over the channel's valence edge is 0.97 eV above one group's measured value. Nitrogen moves the valence edge, and this design may miss by another amount.", "this_stack": {"electron_barrier_ev": 3.09, "hole_barrier_ev": 0.493, "r2scan_gap_at_one_k_point_ev": 1.266}, "mean_of_all_stacks": {"electron_barrier_ev": 2.751, "hole_barrier_ev": 0.829, "percent_with_a_gap": 93.75}, "partly_crystallised": false, "strongest_bragg_peak_of_the_cations": 0.217, "closest_pair_across_without_hydrogen": {"atoms": "S–O", "angstrom": 2.89}, "hydrogens_on_no_anion": 0, "oxygens_with_two_or_more_hydrogens": 1, "silicons_with_under_four_anions": 0, "quench_ps": 14.4, "structure_from_learned_potential": {"lattice_angstrom": [[11.0, 0.0, 0.0], [-5.5, 9.526, 0.0], [0.0, 0.0, 26.057]], "sites_fractional": [["Mo", 0.161, 0.679, 0.0588], ["S", 0.8279, 0.3447, 0.9994], ["S", 0.827, 0.3441, 0.1187], ["Mo", 0.3283, 0.0112, 0.059], ["S", 0.9932, 0.6794, 0.9999], ["S", 0.9946, 0.678, 0.1189], ["Mo", 0.1604, 0.1784, 0.0592], ["S", 0.8295, 0.8459, 0.9994], ["S", 0.8258, 0.8444, 0.119], ["Mo", 0.328, 0.5102, 0.0581], ["S", 0.9941, 0.1777, 0.9995], ["S", 0.9935, 0.1777, 0.119], ["Mo", 0.4945, 0.8469, 0.0572], ["S", 0.1605, 0.5099, 0.0003], ["S", 0.162, 0.5119, 0.1181], ["Mo", 0.4949, 0.3445, 0.0588], ["S", 0.1598, 0.0103, 0.0002], ["S", 0.162, 0.0126, 0.1192], ["Mo", 0.6626, 0.6781, 0.0582], ["S", 0.3279, 0.3431, 0.9992], ["S", 0.3285, 0.3459, 0.1183], ["Mo", 0.8278, 0.0113, 0.059], ["S", 0.4951, 0.6779, 0.9983], ["S", 0.494, 0.6808, 0.1154], ["Mo", 0.6613, 0.178, 0.0588], ["S", 0.3263, 0.8451, 0.9983], ["S", 0.329, 0.8445, 0.1177], ["Mo", 0.8275, 0.511, 0.0591], ["S", 0.4947, 0.178, 0.9994], ["S", 0.495, 0.1784, 0.1185], ["Mo", 0.993, 0.8445, 0.0599], ["S", 0.6615, 0.5103, 0.9989], ["S", 0.6609, 0.5114, 0.1184], ["Mo", 0.993, 0.3429, 0.0593], ["S", 0.6634, 0.0137, 0.9986], ["S", 0.6599, 0.0108, 0.1181], ["O", 0.1275, 0.9145, 0.8603], ["O", 0.6469, 0.6894, 0.5976], ["O", 0.1004, 0.5961, 0.8961], ["O", 0.0292, 0.0654, 0.2421], ["N", 0.2917, 0.4722, 0.2723], ["O", 0.6915, 0.3677, 0.3085], ["N", 0.4394, 0.9662, 0.453], ["Er", 0.3504, 0.1715, 0.7255], ["Er", 0.6368, 0.396, 0.6555], ["O", 0.6121, 0.5849, 0.7854], ["Si", 0.2525, 0.5391, 0.4768], ["O", 0.0056, 0.7317, 0.3334], ["O", 0.7199, 0.9721, 0.6575], ["O", 0.3221, 0.3788, 0.3776], ["Si", 0.6865, 0.4323, 0.4502], ["O", 0.2084, 0.7209, 0.6792], ["Er", 0.7327, 0.48, 0.7868], ["Er", 0.1074, 0.7002, 0.8188], ["O", 0.966, 0.8354, 0.463], ["N", 0.5897, 0.298, 0.7357], ["O", 0.5227, 0.015, 0.2878], ["Si", 0.7713, 0.7037, 0.6323], ["O", 0.8683, 0.2266, 0.3852], ["O", 0.2051, 0.8166, 0.3993], ["Si", 0.2519, 0.8663, 0.7093], ["O", 0.1222, 0.4787, 0.6317], ["O", 0.708, 0.8054, 0.484], ["O", 0.3943, 0.002, 0.6871], ["O", 0.1285, 0.4028, 0.447], ["Er", 0.8061, 0.9965, 0.3913], ["Si", 0.2971, 0.2443, 0.5992], ["Er", 0.2364, 0.5352, 0.7046], ["O", 0.129, 0.1079, 0.4569], ["Er", 0.1772, 0.6949, 0.5897], ["Er", 0.7464, 0.2088, 0.3148], ["Er", 0.6101, 0.799, 0.2784], ["O", 0.319, 0.1463, 0.8077], ["O", 0.4337, 0.7847, 0.2363], ["O", 0.4027, 0.5381, 0.4742], ["Si", 0.7766, 0.9601, 0.5144], ["Si", 0.9596, 0.3899, 0.7883], ["Si", 0.7886, 0.5156, 0.5472], ["Er", 0.8975, 0.3154, 0.4665], ["O", 0.2777, 0.3826, 0.5949], ["O", 0.5136, 0.1064, 0.5677], ["O", 0.9801, 0.2545, 0.7964], ["Si", 0.8016, 0.7308, 0.4624], ["Si", 0.5166, 0.2338, 0.5398], ["N", 0.7362, 0.571, 0.4937], ["Si", 0.7387, 0.9903, 0.7194], ["N", 0.7195, 0.6285, 0.6919], ["O", 0.6616, 0.944, 0.5554], ["Si", 0.1765, 0.0772, 0.8376], ["O", 0.7853, 0.0075, 0.2923], ["O", 0.5783, 0.4363, 0.4088], ["O", 0.9121, 0.9755, 0.5448], ["Er", 0.4628, 0.2823, 0.3403], ["Si", 0.148, 0.4118, 0.5799], ["O", 0.1152, 0.856, 0.5968], ["O", 0.3008, 0.6887, 0.4485], ["O", 0.9737, 0.2614, 0.2854], ["O", 0.9216, 0.0711, 0.7193], ["O", 0.1864, 0.2826, 0.7318], ["O", 0.2735, 0.7995, 0.3069], ["Er", 0.3148, 0.3004, 0.458], ["O", 0.2781, 0.0791, 0.3207], ["Er", 0.543, 0.9984, 0.6273], ["O", 0.8523, 0.3645, 0.7404], ["Si", 0.4589, 0.4861, 0.2639], ["N", 0.5805, 0.8268, 0.363], ["Er", 0.1132, 0.3548, 0.3547], ["O", 0.9092, 0.8638, 0.6449], ["Er", 0.5137, 0.6081, 0.3906], ["O", 0.4098, 0.2811, 0.6463], ["O", 0.8972, 0.4429, 0.834], ["Si", 0.6058, 0.6563, 0.7324], ["O", 0.0076, 0.2715, 0.5619], ["Er", 0.9224, 0.8426, 0.7402], ["O", 0.7545, 0.7107, 0.4023], ["N", 0.4209, 0.3183, 0.2504], ["Si", 0.384, 0.8906, 0.2565], ["O", 0.5786, 0.1532, 0.3807], ["N", 0.5745, 0.5704, 0.3122], ["Si", 0.959, 0.1032, 0.2889], ["Er", 0.1308, 0.9956, 0.3858], ["O", 0.8327, 0.6098, 0.6012], ["Si", 0.0908, 0.9436, 0.6403], ["O", 0.8956, 0.4653, 0.531], ["Si", 0.6926, 0.2236, 0.7223], ["O", 0.159, 0.1603, 0.886], ["O", 0.6355, 0.3835, 0.5687], ["N", 0.3543, 0.2204, 0.54], ["O", 0.9274, 0.6867, 0.7843], ["Er", 0.2355, 0.0896, 0.242], ["Er", 0.1152, 0.9802, 0.5234], ["Er", 0.4483, 0.9174, 0.3659], ["O", 0.1132, 0.5234, 0.7739], ["O", 0.2611, 0.8427, 0.7698], ["O", 0.4557, 0.6186, 0.7105], ["Er", 0.9208, 0.0901, 0.6141], ["N", 0.0128, 0.0855, 0.3488], ["O", 0.1112, 0.5559, 0.3527], ["O", 0.822, 0.4534, 0.4188], ["O", 0.306, 0.9466, 0.2208], ["Si", 0.0435, 0.1785, 0.7608], ["N", 0.5977, 0.2661, 0.4789], ["O", 0.7057, 0.8349, 0.7428], ["O", 0.5471, 0.6076, 0.2184], ["O", 0.3989, 0.7873, 0.5978], ["Si", 0.4973, 0.1313, 0.4361], ["Er", 0.4986, 0.7066, 0.5513], ["Er", 0.7848, 0.567, 0.3458], ["O", 0.3668, 0.1543, 0.4177], ["O", 0.8136, 0.0801, 0.4719], ["O", 0.1895, 0.8152, 0.5072], ["N", 0.2213, 0.549, 0.5384], ["Si", 0.2804, 0.8254, 0.4585], ["N", 0.6732, 0.0765, 0.747], ["N", 0.1374, 0.1025, 0.6148], ["N", 0.1361, 0.9324, 0.7013], ["Si", 0.1365, 0.7097, 0.3458], ["O", 0.7005, 0.2335, 0.6585], ["O", 0.0483, 0.0526, 0.7963], ["H", 0.2193, 0.407, 0.2462], ["H", 0.5079, 0.3236, 0.2339], ["H", 0.4994, 0.6115, 0.1876], ["H", 0.2968, 0.5666, 0.2665], ["H", 0.2408, 0.2245, 0.9052], ["H", 0.0984, 0.9083, 0.8958], ["H", 0.1402, 0.5839, 0.9277], ["H", 0.0124, 0.5083, 0.8883]]}, "structure_after_r2scan": {"lattice_angstrom": [[11.0, 0.0, 0.0], [-5.5, 9.526, 0.0], [0.0, 0.0, 26.057]], "sites_fractional": [["Mo", 0.2198, 0.7381, 0.064], ["S", 0.8858, 0.4041, 0.0042], ["S", 0.8854, 0.4035, 0.1241], ["Mo", 0.3861, 0.0697, 0.0641], ["S", 0.0521, 0.7389, 0.0049], ["S", 0.0529, 0.7364, 0.1245], ["Mo", 0.2185, 0.2375, 0.0642], ["S", 0.8874, 0.9047, 0.0044], ["S", 0.8837, 0.903, 0.1244], ["Mo", 0.3864, 0.5709, 0.0631], ["S", 0.0521, 0.237, 0.0042], ["S", 0.0515, 0.2373, 0.1245], ["Mo", 0.5524, 0.9044, 0.0621], ["S", 0.2181, 0.5703, 0.004], ["S", 0.2205, 0.5711, 0.1238], ["Mo", 0.5523, 0.4035, 0.0636], ["S", 0.2183, 0.0697, 0.005], ["S", 0.2207, 0.0719, 0.1245], ["Mo", 0.7195, 0.7369, 0.0632], ["S", 0.3851, 0.4026, 0.0037], ["S", 0.3861, 0.4047, 0.1231], ["Mo", 0.8857, 0.0706, 0.0642], ["S", 0.5533, 0.7368, 0.0027], ["S", 0.5535, 0.7403, 0.1217], ["Mo", 0.7191, 0.2372, 0.0639], ["S", 0.3842, 0.904, 0.0029], ["S", 0.3884, 0.9032, 0.1231], ["Mo", 0.8856, 0.5705, 0.0641], ["S", 0.552, 0.2364, 0.0039], ["S", 0.5524, 0.237, 0.1239], ["Mo", 0.0521, 0.9039, 0.0652], ["S", 0.7196, 0.5698, 0.0036], ["S", 0.7185, 0.5702, 0.1238], ["Mo", 0.052, 0.4034, 0.0642], ["S", 0.7209, 0.0724, 0.0034], ["S", 0.7173, 0.0693, 0.1236], ["O", 0.1137, 0.9024, 0.8529], ["O", 0.6387, 0.6777, 0.5958], ["O", 0.0715, 0.5957, 0.8947], ["O", 0.0153, 0.0542, 0.2441], ["N", 0.2586, 0.4451, 0.2769], ["O", 0.6645, 0.3435, 0.3081], ["N", 0.4124, 0.9474, 0.4513], ["Er", 0.3541, 0.1507, 0.7212], ["Er", 0.6271, 0.379, 0.6513], ["O", 0.6106, 0.575, 0.7834], ["Si", 0.2351, 0.5217, 0.4765], ["O", 0.9772, 0.6963, 0.3309], ["O", 0.711, 0.9579, 0.6533], ["O", 0.3056, 0.3591, 0.3777], ["Si", 0.6716, 0.4137, 0.4472], ["O", 0.2003, 0.7039, 0.6782], ["Er", 0.73, 0.4735, 0.779], ["Er", 0.0983, 0.6888, 0.8139], ["O", 0.9517, 0.8232, 0.4606], ["N", 0.5845, 0.2854, 0.7315], ["O", 0.5014, 0.9833, 0.2874], ["Si", 0.762, 0.6866, 0.6301], ["O", 0.841, 0.2015, 0.385], ["O", 0.1789, 0.7951, 0.3983], ["Si", 0.2455, 0.8501, 0.7074], ["O", 0.1153, 0.4679, 0.632], ["O", 0.6954, 0.7885, 0.4826], ["O", 0.389, 0.9838, 0.684], ["O", 0.1106, 0.382, 0.4474], ["Er", 0.7847, 0.9767, 0.3905], ["Si", 0.2863, 0.2281, 0.598], ["Er", 0.2276, 0.5183, 0.7038], ["O", 0.1148, 0.0924, 0.4589], ["Er", 0.1729, 0.6815, 0.5907], ["Er", 0.7239, 0.1882, 0.3158], ["Er", 0.5816, 0.784, 0.2816], ["O", 0.3098, 0.1367, 0.8016], ["O", 0.4033, 0.7593, 0.2335], ["O", 0.3868, 0.5226, 0.4731], ["Si", 0.763, 0.9427, 0.5131], ["Si", 0.95, 0.3788, 0.7853], ["Si", 0.7742, 0.4963, 0.5439], ["Er", 0.8781, 0.2965, 0.4627], ["O", 0.2677, 0.3674, 0.5955], ["O", 0.5008, 0.0909, 0.5656], ["O", 0.965, 0.2401, 0.7948], ["Si", 0.7875, 0.7141, 0.4596], ["Si", 0.5019, 0.2172, 0.5373], ["N", 0.7241, 0.554, 0.4905], ["Si", 0.7298, 0.9763, 0.7152], ["N", 0.7099, 0.6097, 0.6894], ["O", 0.642, 0.923, 0.552], ["Si", 0.1674, 0.0665, 0.8313], ["O", 0.7659, 0.9844, 0.2947], ["O", 0.566, 0.4217, 0.4054], ["O", 0.8974, 0.9574, 0.5447], ["Er", 0.4416, 0.2633, 0.3417], ["Si", 0.1378, 0.3968, 0.5807], ["O", 0.1079, 0.8387, 0.5958], ["O", 0.2777, 0.6691, 0.4478], ["O", 0.95, 0.2406, 0.2882], ["O", 0.913, 0.0601, 0.7146], ["O", 0.1687, 0.2853, 0.728], ["O", 0.2502, 0.7752, 0.3071], ["Er", 0.2959, 0.2847, 0.458], ["O", 0.2611, 0.0573, 0.3235], ["Er", 0.5369, 0.9842, 0.6228], ["O", 0.8473, 0.3532, 0.736], ["Si", 0.4296, 0.469, 0.2656], ["N", 0.5548, 0.8064, 0.3645], ["Er", 0.0955, 0.3344, 0.3561], ["O", 0.9015, 0.8463, 0.6441], ["Er", 0.4976, 0.5902, 0.3905], ["O", 0.4012, 0.2628, 0.6448], ["O", 0.8849, 0.4334, 0.8297], ["Si", 0.5992, 0.6422, 0.7299], ["O", 0.9975, 0.2533, 0.5653], ["Er", 0.9166, 0.8337, 0.7363], ["O", 0.7366, 0.6929, 0.4], ["N", 0.3937, 0.3012, 0.2521], ["Si", 0.3568, 0.8656, 0.2566], ["O", 0.5522, 0.1304, 0.3782], ["N", 0.5549, 0.5592, 0.3108], ["Si", 0.9393, 0.0843, 0.2913], ["Er", 0.1147, 0.9834, 0.389], ["O", 0.8206, 0.5918, 0.598], ["Si", 0.0845, 0.9273, 0.6389], ["O", 0.8736, 0.4371, 0.5271], ["Si", 0.6872, 0.211, 0.718], ["O", 0.1551, 0.1497, 0.8811], ["O", 0.62, 0.3676, 0.5661], ["N", 0.3406, 0.205, 0.5384], ["O", 0.9248, 0.6776, 0.7776], ["Er", 0.2154, 0.0712, 0.2473], ["Er", 0.098, 0.9604, 0.5225], ["Er", 0.4222, 0.8963, 0.3658], ["O", 0.1055, 0.5124, 0.7728], ["O", 0.2573, 0.831, 0.7682], ["O", 0.4469, 0.603, 0.7098], ["Er", 0.9154, 0.0728, 0.6134], ["N", 0.9951, 0.0681, 0.3511], ["O", 0.0946, 0.5332, 0.3546], ["O", 0.8051, 0.4312, 0.4155], ["O", 0.2813, 0.9283, 0.2225], ["Si", 0.0308, 0.1708, 0.7565], ["N", 0.5817, 0.2484, 0.4764], ["O", 0.7007, 0.8216, 0.7385], ["O", 0.4957, 0.5922, 0.2183], ["O", 0.3912, 0.7719, 0.5969], ["Si", 0.476, 0.113, 0.4346], ["Er", 0.488, 0.691, 0.5499], ["Er", 0.7576, 0.545, 0.3431], ["O", 0.3495, 0.1439, 0.4177], ["O", 0.8026, 0.064, 0.4709], ["O", 0.166, 0.7942, 0.5068], ["N", 0.2061, 0.5318, 0.5383], ["Si", 0.2552, 0.8042, 0.4575], ["N", 0.666, 0.0636, 0.7432], ["N", 0.1274, 0.0854, 0.6138], ["N", 0.1306, 0.9171, 0.6999], ["Si", 0.1117, 0.6837, 0.3461], ["O", 0.6916, 0.2191, 0.6543], ["O", 0.04, 0.0443, 0.7903], ["H", 0.1843, 0.3672, 0.2546], ["H", 0.4827, 0.3075, 0.2371], ["H", 0.4367, 0.632, 0.208], ["H", 0.2552, 0.5333, 0.2669], ["H", 0.2364, 0.2389, 0.8885], ["H", 0.0713, 0.8876, 0.8866], ["H", 0.1145, 0.5805, 0.9247], ["H", 0.9881, 0.5061, 0.8828]]}, "definitions": "The barrier for holes is the channel's valence edge less the insulator's, and that for electrons is the insulator's conduction edge less the channel's. By our own rule, the glass's valence edge passes over one filled level for every 20 anions, which in oxides usually puts it 0.2 to 0.7 eV under the highest, and with nitrogen can put it further. Its conduction edge passes over up to as many empty levels that are spread over fewer than ten atoms.", "run_times": ["r²SCAN and HSE06 on the channel in our DFT code, 2 runs (3 to 12 atoms): 8 to 30 s each on 16 vCPUs (AMD EPYC, Intel Xeon).", "melt, quench and vibrations of the glass with PET-MAD, 6 runs (109 atoms): 1,514 to 2,383 s each on 4 vCPUs (AMD EPYC).", "r²SCAN relaxation of the glass in our DFT code, 6 runs (109 atoms): 130 to 353 s each on 16 vCPUs (AMD EPYC).", "levels of the glass in our DFT code, once with HSE06 and twice with dielectric-dependent PBE0, 6 runs (109 atoms): 195 to 494 s each on 16 vCPUs (AMD EPYC).", "melt and quench of the film with PET-MAD, 16 runs (131 atoms): 1,074 to 2,327 s each on 4 vCPUs (AMD EPYC, Intel Xeon).", "relaxation of the sheet on the film with PET-MAD and D3, 16 runs (167 atoms): 267 to 628 s each on 4 vCPUs (AMD EPYC, Intel Xeon).", "r²SCAN+rVV10 relaxation of the stack in our DFT code, 16 runs (167 atoms): 68 to 155 s each on 16 vCPUs (AMD EPYC, Intel Xeon)."]}